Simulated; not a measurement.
{"formula": "LiTlTc2O8", "space_group": "C2/m", "property": "electric field gradients and quadrupole couplings", "method": {"name": "r²SCAN", "program": "dft", "known_error": "In our tests on 74 crystals, 83 quadrupole couplings of various elements lay typically 10% from the measured ones, and within 25% four times in five, though small ones can be far off."}, "notes": ["The gradients are for atoms at rest. Vzz is the tensor's principal value of largest size. A coupling is the size of eQVzz/h, for the isotope's tabulated quadrupole moment Q (Stone, IAEA, INDC(NDS)-0833, 2021). A site's number counts its element's sites in the structure's order.", "Spin–orbit coupling is left out, which can move the gradients at and beside Tl. In our tests it moved some heavy elements' by next to nothing, and Bi's in Bi₂Se₃ by over half.", "We haven't compared a gradient at Tl with measurement, so the known error doesn't cover it.", "The remaining notes are on the crystal's structure and ground state.", "The gap in r²SCAN is typically 20 to 30% too narrow, by our tests."], "values": {"sites": {"Li": {"Vzz_1e21_V_per_m2": -0.048, "asymmetry": 0.31, "Vzz_axis": "towards a neighbouring O", "isotope": "7Li", "quadrupole_coupling_size_MHz": 0.047, "highest_NQR_line_MHz": 0.024}, "Tl": {"Vzz_1e21_V_per_m2": -10.8, "asymmetry": 0.11}, "Tc": {"Vzz_1e21_V_per_m2": 1.37, "asymmetry": 0.4, "isotope": "99Tc", "quadrupole_coupling_size_MHz": 4.26, "highest_NQR_line_MHz": 0.701}, "O1": {"Vzz_1e21_V_per_m2": 3.03, "asymmetry": 0.11, "isotope": "17O", "quadrupole_coupling_size_MHz": 1.88, "highest_NQR_line_MHz": 0.562}, "O2": {"Vzz_1e21_V_per_m2": 3.01, "asymmetry": 0.11, "isotope": "17O", "quadrupole_coupling_size_MHz": 1.86, "highest_NQR_line_MHz": 0.558}, "O3": {"Vzz_1e21_V_per_m2": 3.65, "asymmetry": 0.42, "isotope": "17O", "quadrupole_coupling_size_MHz": 2.26, "highest_NQR_line_MHz": 0.657}}}, "structure": {"cell": {"a": 8.779, "b": 5.864, "c": 7.832, "beta": 96.57}, "sites": [["Li", "2a", 0, 0, 0], ["Tl", "2c", 0, 0, 0.5], ["Tc", "4i", 0.3809, 0, 0.2096], ["O", "4i", 0.232, 0, 0.0504], ["O", "4i", 0.3165, 0, 0.4082], ["O", "8j", 0.0094, 0.2593, 0.8075]], "relaxed_in": "r²SCAN", "starting_structure": "a calculated one from the Alexandria database"}, "ground_state": {"method": "r²SCAN", "program": "dft", "energy_above_hull_meV_per_atom": 10, "magnetic_order": "none"}, "run_times": {"this_property": ["r²SCAN single point with electric field gradients (12 atoms, 196 k-points): 31 s on 4 vCPUs (Intel Xeon)."]}}